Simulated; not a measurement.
{"formula": "TlYGeTe3", "space_group": "P2_1/m", "property": "Bader charges", "method": {"name": "r²SCAN+rVV10, with Bader's analysis of the density", "program": "our DFT code", "known_error": "In our tests on over 100 crystals, our DFT code's and VASP's mean charges of an element differed by 0.01 e in the median, and by about 0.3 e at most, in perchlorates, where our DFT code's match a calculation with all the electrons."}, "notes": ["Sites are numbered by element in the order of the structure's list, and are given only where an element's atoms differ by 0.05 e or more.", "A Bader charge is not an oxidation state: in a salt it's usually smaller, and in an alloy it also counts how the atoms share the space.", "Our own script averages the atoms' charges, and gives any maximum of the density on a bond between two like atoms of a non-metal or metalloid to those atoms.", "The values leave out spin–orbit coupling.", "The remaining notes are on the crystal's structure and ground state.", "Without spin–orbit coupling, a narrow gap in r²SCAN+rVV10 of a compound of Sb, Te, Hg or Tl can be too wide as well as too narrow.", "With spin–orbit coupling a gap in r²SCAN+rVV10 is usually too narrow, so it needn't be nearer the real one than the gap without."], "structure": {"cell": {"a": 8.775, "b": 4.23, "c": 11.397, "beta": 106.71}, "sites": [["Tl", "2e", 0.2399, 0.25, 0.2893], ["Y", "2e", 0.6389, 0.25, 0.1595], ["Ge", "2e", 0.1215, 0.25, 0.5528], ["Te", "2e", 0.0959, 0.25, 0.7824], ["Te", "2e", 0.6251, 0.25, 0.8892], ["Te", "2e", 0.6604, 0.25, 0.4344]], "relaxed_in": "r²SCAN+rVV10", "starting_structure": "a calculated one from the Alexandria database"}, "values": {"mean_charges_e": {"Tl": 0.51, "Y": 1.84, "Ge": 0.33, "Te": -0.89}, "charges_of_unlike_sites_e": {"Te1": -0.86, "Te2": -1.17, "Te3": -0.65}, "mean_basin_volumes_Å3": {"Tl": 31.1, "Y": 16.2, "Ge": 21.4, "Te": 43.3}}, "ground_state": {"method": "r²SCAN+rVV10", "program": "our DFT code", "energy_above_hull_meV_per_atom": 44, "magnetic_order": "none"}, "run_times": {"this_property": ["Our DFT code, r²SCAN+rVV10 single point with Bader charges (12 atoms, 100 k-points): 23 s on 16 vCPUs (Intel Xeon)."]}}